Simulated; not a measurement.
{"formula": "FeS2", "space_group": "Pa-3", "property": "an insulator's quasiparticle gap, as photoemission measures it", "method": {"name": "G₀W₀, starting from the crystal as relaxed in r²SCAN", "program": "dft", "settings": {"start": "PBE"}, "as_run": ["G₀W₀ from PBE, by the DFT code, on the structure that r²SCAN relaxed in the DFT code, with the screening's full dependence on frequency and without spin–orbit coupling or phonons."], "by_quantity": ["band gap, least direct gap: G₀W₀ from PBE"], "in_general": "One step of many-body perturbation theory corrects a starting functional's band edges for screened exchange and correlation. Excitons, phonons and spin–orbit coupling, which usually lower absorption edges, are left out. Started from r²SCAN it averaged 0.1 eV above 24 simple solids' measured gaps, and started from HSE06 0.3, scattering by 0.2. Those tests extrapolated the basis, where this calculation takes the DFT code's correction for it, and their errors needn't hold where compact d or f levels form a band edge. The DFT code calculates the quasiparticle levels. Our own scripts extrapolate them in k-points, apply the DFT code's correction for the incomplete basis, interpolate the corrections onto the crystal's denser bands, and for heavy atoms may estimate spin–orbit coupling from its effect in r²SCAN.", "caveats": ["One step of GW depends on its start. From PBE it usually leaves gaps too narrow, most with shallow filled d levels, or where it more than doubles PBE's gap."]}, "notes": ["G₀W₀ from PBE, by the DFT code, on the structure that r²SCAN relaxed in the DFT code, with the screening's full dependence on frequency and without spin–orbit coupling or phonons."], "caution": "Some of these results are doubtful; see the notes after them.", "structure": {"cell": {"a": 5.403}, "sites": [["Fe", "4a", 0, 0, 0], ["S", "8c", 0.385, 0.385, 0.385]], "relaxed_in": "r²SCAN", "starting_structure": "a measured one from the Crystallography Open Database"}, "values": {"band_gap_by_G₀W₀_from_PBE_in_eV": 0.8, "least_direct_gap_by_G₀W₀_from_PBE_in_eV": 0.82, "excess_of_the_least_direct_gap_over_the_band_gap_by_G₀W₀_from_PBE_in_eV": 0.02}, "notes_on_the_results": {"notes": ["Band gap by G₀W₀: 0.80 eV, indirect, from X to Γ. The least direct gap is 0.82 eV, at Γ. Other k-points, in another valley or along a flat band, lie so near an edge in energy that whether the gap is direct is too close to tell. Taken at face value, the valence band is about as high at a point near k = (0.21, 0.21, 0.07) as at X. Here k is in the reciprocal axes of the conventional cell.", "In PBE, G₀W₀'s two edge states lie 0.62 eV apart. The quasiparticles' weights Z are 0.66 at the top and 0.77 at the bottom.", "Convergence: 54 k-points, with the screening and the empty bands cut off at 100 eV, give an unconverged 0.19 eV between the final edge states. Extrapolating the mesh, from 32 and 54 points, changes that by +0.01 eV. The DFT code's own correction for the incomplete basis, taken from two further runs on that finer mesh, one without it and one with it and with the program's own choice of bands and screening cutoff, changes those states' separation by +0.60 eV. An edge lies between the mesh's points, where the correction is interpolated. The numerical error is about ±0.25 eV, mostly from the basis. That error's share from the basis isn't measured for this crystal, but is taken as 40% of the correction, and at least 0.25 eV.", "The compact d levels of Fe converge very slowly with the basis in GW, so where they form a band edge, the gap rests on the DFT code's correction for that basis, and may be off by a few tenths of an eV. If the gap lies between d levels of Fe, it is among the least sure in GW, and two starts can differ by over 0.5 eV."], "on_the_method": {"caveats": ["The compact d levels of Fe converge very slowly with the basis in GW, so where they form a band edge, the gap rests on the DFT code's correction for that basis, and may be off by a few tenths of an eV.", "An edge lies between the mesh's points, where the correction is interpolated. The numerical error is about ±0.25 eV, mostly from the basis. That error's share from the basis isn't measured for this crystal, but is taken as 40% of the correction, and at least 0.25 eV."], "uncertainty_of_the_calculation": {"band gap": "0.25 eV"}}}, "run_times": {"this_calculation": ["G₀W₀@PBE quasiparticle energies with their ground state, 2 runs (12 atoms, 414 bands, 100 eV screening cutoff): 3.8 min (32 k-points) and 5.6 min (54 k-points) on 4 vCPUs (Intel Xeon).", "G₀W₀@PBE quasiparticle energies without the basis correction, with their ground state (12 atoms, 54 k-points, 414 bands, 100 eV screening cutoff): 1.9 min on 4 vCPUs (Intel Xeon).", "G₀W₀@PBE quasiparticle energies with the basis correction, with their ground state (12 atoms, 54 k-points, 279 bands, 100 eV screening cutoff): 1.9 min on 4 vCPUs (Intel Xeon).", "r²SCAN single point with band energies (12 atoms, 128 k-points, bands at 8 k-points): 10 s on 4 vCPUs (Intel Xeon).", "Together these used 53 vCPU-minutes."]}}